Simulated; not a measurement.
{"formula": "Ba2Pd3Au", "space_group": "R-3m", "property": "optical response and colour of a metal", "method": {"name": "r²SCAN", "program": "dft", "known_error": "In our tests on 21 metals, its reflectance near 633 nm missed the measured one by 4 percentage points in the median, but by 19 to 28 in copper, TiN and AuAl₂, and in an earlier test by 38 in VN."}, "notes": ["The spectrum is that of independent particles, without local fields or spin–orbit coupling. The free electrons' damping isn't calculated, but taken as 0.1 eV. The transitions between bands are smeared by 0.1 eV, and their lifetimes, which would smooth peaks and dips, are left out.", "A reflectance is a flat surface's at normal incidence, and the colour is that of its mirror reflection in daylight. They and ε are means over polarisations. The film is free-standing and has that mean ε, and the sunlight is AM1.5G. The sphere is far smaller than the wavelength, and a value for a range is a mean over photon energy. The dip is the lowest clear local minimum from 390 to 750 nm, and its place is only rough.", "The lowest plasmon is taken as the first energy at which ε₁ rises through zero with an ε₂ under 2, or under 5 if that zero is sharp. The strongest peak of energy loss can lie far higher."], "values": {"unscreened_plasma_energy_of_free_electrons_eV": 3.49, "least_unscreened_plasma_energy_over_polarisations_eV": 3.17, "polarisation_of_plasmon_and_onset": "along c", "lowest_plasmon_eV": 7.47, "interband_onset_eV": null, "reflectance_percent": {"450 nm": 48, "550 nm": 46, "633 nm": 48, "650 nm": 48}, "permittivity_at_633_nm": {"ε1": 3.6, "ε2": 17}, "dip_in_reflectance": {"wavelength_nm": 560, "reflectance_percent": 46}, "interband_ε2": {"0.5 eV": 15, "0.75 eV": 12, "1 eV": 24, "1.25 eV": 26, "1.5 eV": 18, "2 eV": 17, "3 eV": 12, "5 eV": 5.6}, "colour_CIELAB": {"L*": 75, "a*": -1, "b*": -1, "C*": 1}, "sunlight_absorbed_by_an_opaque_piece_percent": 50, "daylight_through_a_10_nm_film_percent": 27, "width_of_hyperbolic_range_eV": 0.0, "absorption_of_a_small_sphere_in_water_um2_per_um3": {"400 to 700 nm": 16, "700 to 1350 nm": 6.0}, "mean_interband_ε2_from_800_to_2500_nm": 20}, "structure": {"cell": {"a": 5.794, "c": 13.774}, "sites": [["Ba", "6c", 0, 0, 0.3745], ["Pd", "9d", 0.5, 0, 0.5], ["Au", "3a", 0, 0, 0]], "relaxed_in": "r²SCAN", "starting_structure": "a calculated one from the Alexandria database"}, "ground_state": {"method": "r²SCAN", "program": "dft", "energy_above_hull_meV_per_atom": 40, "magnetic_order": "none"}, "notes_on_the_results": {"notes": ["The free electrons' plasma energy is 3.49 eV (3.2 across c and 4.1 along c). The plasmon is given for light polarised along c, where the crystal conducts best. That polarisation's ε₁ first rises through zero at 0.78 eV, but with an ε₂ of 16 that is too damped to count as a plasmon. The lowest zero that is sharp, or has little loss, is the plasmon at 7.47 eV. By axis, the lowest plasmons are: none under 8 eV (a zero at 0.64 eV is too damped) across c and 7.47 eV (a zero at 0.78 eV is too damped) along c.", "Up to 8 eV, the mean ε₂ of the transitions between bands has a local peak of 31 at 1.2 eV. For light polarised along c, the ε₂ of the transitions between bands is already over 1 at 0.3 eV, the lowest energy that is looked at, so no onset is given. A clear window, in which it stays under 1 just above the plasmon, is looked for only where the plasmon lies under 5 eV.", "At 633 nm, depending on the polarisation, it reflects 50% across c and 46% along c, a contrast of 4 points.", "The absorption of a small sphere of it in water has no strong, clear peak between 0.5 and 5 eV, but rises to 79 μm² per μm³ by 5 eV. The sphere's plasmon needs ε₁ near −3.5 and a small ε₂.", "From 2.47 eV to 2.93 eV, ε₁ is negative for one polarisation and positive for another, and that is the widest of several such stretches. But to count as hyperbolic it has to be larger in size than ε₂ in both, and no such range is 0.05 eV wide. Within that stretch it comes nearest at 2.80 eV, where ε is −1.2 + 12i across c and 1.0 + 15i along c."]}, "run_times": {"this_property": ["r²SCAN single point with independent-particle optics (6 atoms, 8×8×8 k-mesh, 111 bands, k·p interpolation between the k-points): 73 s on 4 vCPUs (AMD EPYC)."]}}